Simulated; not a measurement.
{"material": "amorphous Al₄₆B₃₈Zr₁₆ oxide", "family": "silicate glasses and oxynitrides", "design": {"base": "Al", "second": "B", "second_percent": 38, "third": "Zr", "third_percent": 16, "fourth": null, "fourth_percent": 0, "nitrogen": 0}, "nominal_atomic_percent": {"Al": 17.83, "B": 14.73, "O": 61.24, "Zr": 6.2}, "method": "One cell of this glass, which learned potentials quenched from the melt and DFT then relaxed. One cell's values scatter about the glass's. Springs kept the hot anions from pairing. So fast a quench leaves more disorder than a real glass has, and the composition may really crystallise or unmix. VASP then calculated the cells in r²SCAN+rVV10 at one k-point, without spin. A cell counts as relaxed if no force is over 0.15 eV/Å. A learned potential proposes how the ions follow a strain or a field, and directions in which it slides are pinned. That can leave one cell's modulus a fifth too high. The moduli are Voigt's averages, an upper bound. Neighbours are counted within 1.32 times the cation's usual distance to its three nearest anions, and their means are over the cations. The mean bond length averages each kind of bond's median. The formation energy is from the elements' crystals and molecules, whose runs had their own cutoff and k-meshes, with no correction. The electrons' responses are plain r²SCAN's. The spectrum is of independent electrons on a finer mesh, with the empty bands raised by HSE06's shift. Tauc's line is fitted where α is 30,000 to 200,000 per cm, and no gap is given where it ends well below the cells' lowest transitions. The index is at 633 nm, from ε∞ in a finite field, with that spectrum's dispersion.", "check_against_measurements": {"summary": "Against measurements on dense films and bulk glasses of oxides and oxynitrides, this method's mean error, and its root-mean-square error in a change, were: density 1% low and 5% (45 cases); Young's modulus 18% low and 21% (29 cases); index 1% high and 3% (34 cases); dielectric constant κ 3% low and 37% (76 cases); Tauc gap 13% low and 23% (31 cases, and 1 with no value). Over amorphous materials of all sorts, they were 1% high and 2% for 50 bond lengths, and 1% high and 13% for 53 coordination numbers. No formation energy or thermal conductivity was compared.", "properties": {"density": {"bar": "met", "least_change_taken_as_resolved": "12%"}, "Young's modulus": {"bar": "missed, with an error in a change of 21% (23% among films), against a bar of 11% and 64% for predicting no change", "least_change_taken_as_resolved": "26%"}, "refractive index": {"bar": "missed, with an error in a change of 4.1% among films, against a bar of 3.5% and 19% for predicting no change", "least_change_taken_as_resolved": "7%"}, "dielectric constant κ": {"bar": "missed, with an error in a change of 37% (45% among films), against a bar of 15% and 90% for predicting no change", "least_change_taken_as_resolved": "57%"}, "Tauc gap": {"bar": "missed, with an error in a change of 23%, against a bar of 9% and 39% for predicting no change", "least_change_taken_as_resolved": "26%"}, "mean bond length": {"bar": "missed, with an error in a change of 2.7% among films, against a bar of 2% and 22% for predicting no change", "least_change_taken_as_resolved": "4%"}, "mean coordination number": {"bar": "missed, with an error in a change of 13% (15% among films), against a bar of 10% and 69% for predicting no change", "least_change_taken_as_resolved": "17%"}}}, "atoms_in_the_cell": {"Al": 17, "B": 15, "O": 60, "Zr": 6}, "density_g_per_cm3": 3.094, "youngs_modulus_gpa": 92.26, "mean_coordination": 4.211, "mean_bond_length_angstrom": 1.756, "formation_energy_ev_per_atom": -3.003, "static_dielectric_constant": 8.483, "refractive_index": 1.691, "tauc_gap_ev": 6.016, "bulk_modulus_gpa": 76.759, "shear_modulus_gpa": 35.494, "electronic_dielectric_constant": 2.809, "hse06_gap_between_levels_at_gamma_ev": 5.713, "failures": [], "structure_from_the_learned_potential": {"cubic_cell_side_angstrom": 10.463, "positions_angstrom": {"Al": [[8.339, 3.557, 5.521], [7.335, 6.529, 1.86], [9.398, 7.662, 5.73], [4.011, 0.32, 3.013], [4.247, 9.97, 6.449], [4.457, 5.89, 0.215], [7.358, 2.098, 3.485], [1.387, 4.789, 9.631], [3.18, 2.835, 0.824], [6.126, 3.85, 0.976], [0.194, 2.58, 1.001], [10.113, 10.329, 9.908], [2.1, 9.455, 4.301], [0.278, 9.849, 6.793], [10.019, 7.345, 8.556], [4.925, 8.207, 9.348], [7.96, 8.618, 0.214]], "B": [[1.976, 6.032, 1.482], [2.09, 4.593, 6.982], [10.317, 3.746, 7.468], [7.77, 6.151, 4.491], [2.133, 8.166, 7.293], [9.81, 3.888, 3.11], [4.132, 7.494, 4.005], [10.144, 6.539, 0.68], [4.796, 2.77, 3.245], [6.039, 0.167, 1.938], [6.43, 4.099, 7.728], [7.79, 6.019, 7.13], [5.255, 8.319, 1.714], [1.528, 0.228, 1.585], [8.288, 0.365, 1.584]], "O": [[5.981, 0.741, 3.178], [0.085, 6.219, 9.826], [7.057, 2.395, 5.238], [1.585, 3.533, 0.415], [6.492, 2.752, 7.984], [7.325, 3.057, 0.054], [8.016, 0.554, 8.497], [8.56, 1.136, 2.614], [5.977, 0.231, 6.371], [4.921, 7.883, 3.0], [4.522, 2.787, 4.547], [4.614, 7.666, 0.658], [4.921, 9.862, 1.676], [6.997, 0.336, 1.019], [9.063, 9.864, 0.988], [3.726, 10.229, 4.684], [4.414, 4.047, 0.502], [7.512, 5.611, 3.297], [7.86, 5.276, 5.639], [9.302, 8.69, 9.386], [6.225, 5.591, 0.917], [9.769, 1.62, 10.291], [2.757, 7.789, 4.158], [9.145, 6.546, 7.258], [5.058, 8.63, 7.386], [1.232, 10.147, 0.347], [2.66, 5.68, 2.574], [2.352, 10.059, 2.564], [8.075, 7.443, 4.654], [8.837, 6.947, 0.898], [6.023, 3.195, 2.673], [0.699, 9.983, 5.124], [2.531, 5.927, 0.219], [5.372, 4.41, 6.931], [7.51, 4.88, 8.024], [2.865, 4.963, 5.927], [6.781, 8.194, 1.589], [3.782, 1.123, 7.259], [0.385, 7.051, 5.055], [3.861, 2.111, 2.404], [1.136, 1.466, 1.937], [2.46, 4.544, 8.27], [9.243, 3.047, 6.935], [0.361, 4.469, 3.778], [6.841, 7.016, 7.092], [9.701, 3.793, 1.768], [0.773, 4.265, 6.608], [3.563, 9.284, 9.389], [8.808, 3.29, 3.871], [4.708, 6.788, 4.993], [2.538, 9.413, 6.885], [0.766, 8.178, 7.598], [3.364, 1.551, 10.201], [9.042, 9.198, 6.578], [4.82, 6.424, 9.023], [10.351, 3.843, 8.815], [2.829, 7.071, 7.324], [0.531, 0.269, 8.31], [6.659, 8.736, 9.435], [0.63, 6.459, 1.644]], "Zr": [[2.622, 0.358, 8.918], [1.69, 5.793, 4.416], [4.725, 6.437, 6.942], [7.165, 9.443, 7.528], [8.38, 2.45, 9.014], [5.275, 2.204, 6.339]]}}, "structure_relaxed_by_dft": {"cubic_cell_side_angstrom": 10.453, "positions_angstrom": {"Al": [[8.34, 3.541, 5.531], [7.335, 6.535, 1.85], [9.413, 7.655, 5.725], [4.002, 0.336, 3.004], [4.226, 9.975, 6.436], [4.45, 5.883, 0.193], [7.352, 2.116, 3.486], [1.375, 4.773, 9.655], [3.198, 2.836, 0.813], [6.132, 3.871, 0.985], [0.174, 2.58, 1.018], [10.103, 10.32, 9.897], [2.092, 9.457, 4.282], [0.286, 9.846, 6.783], [10.012, 7.335, 8.559], [4.913, 8.192, 9.316], [7.942, 8.627, 0.197]], "B": [[1.992, 6.034, 1.503], [2.091, 4.527, 7.009], [10.29, 3.737, 7.504], [7.787, 6.13, 4.472], [2.123, 8.15, 7.25], [9.823, 3.916, 3.132], [4.105, 7.451, 3.95], [10.146, 6.546, 0.699], [4.784, 2.785, 3.243], [6.036, 0.17, 1.928], [6.424, 4.104, 7.741], [7.789, 6.01, 7.107], [5.249, 8.312, 1.699], [1.505, 0.231, 1.589], [8.283, 0.38, 1.57]], "O": [[5.976, 0.753, 3.168], [0.087, 6.205, 9.83], [7.05, 2.393, 5.241], [1.59, 3.507, 0.44], [6.461, 2.756, 8.012], [7.331, 3.074, 0.075], [7.997, 0.537, 8.486], [8.538, 1.161, 2.599], [5.958, 0.244, 6.369], [4.939, 7.856, 2.987], [4.516, 2.791, 4.543], [4.603, 7.66, 0.638], [4.912, 9.852, 1.679], [6.987, 0.335, 0.995], [9.054, 9.858, 0.984], [3.719, 10.226, 4.674], [4.425, 4.048, 0.497], [7.498, 5.596, 3.28], [7.879, 5.266, 5.637], [9.303, 8.685, 9.382], [6.222, 5.61, 0.894], [9.746, 1.611, 10.299], [2.744, 7.803, 4.105], [9.14, 6.551, 7.258], [5.037, 8.606, 7.33], [1.238, 10.146, 0.335], [2.677, 5.662, 2.593], [2.351, 10.064, 2.555], [8.111, 7.421, 4.626], [8.838, 6.953, 0.91], [6.015, 3.206, 2.671], [0.688, 9.973, 5.106], [2.534, 5.91, 0.23], [5.388, 4.416, 6.91], [7.504, 4.89, 8.029], [2.879, 4.828, 5.944], [6.776, 8.199, 1.569], [3.765, 1.131, 7.258], [0.426, 7.04, 5.097], [3.844, 2.122, 2.4], [1.061, 1.441, 1.972], [2.452, 4.515, 8.304], [9.206, 3.046, 6.97], [0.379, 4.508, 3.807], [6.831, 7.008, 7.044], [9.714, 3.828, 1.782], [0.757, 4.244, 6.64], [3.546, 9.252, 9.328], [8.82, 3.294, 3.885], [4.608, 6.648, 4.913], [2.519, 9.411, 6.863], [0.772, 8.175, 7.617], [3.384, 1.534, 10.201], [9.043, 9.184, 6.57], [4.779, 6.416, 8.979], [10.333, 3.825, 8.854], [2.799, 7.037, 7.176], [0.516, 0.289, 8.295], [6.645, 8.711, 9.398], [0.654, 6.494, 1.657]], "Zr": [[2.605, 0.36, 8.918], [1.748, 5.789, 4.467], [4.727, 6.427, 6.889], [7.15, 9.428, 7.492], [8.358, 2.435, 9.019], [5.253, 2.224, 6.346]]}}, "run_times": ["melt and quench on the learned potential PET-MAD-S 1.6 (with VASP's single points, to correct its pressure), 6 runs (98 atoms): 3,062 to 4,499 s each on 4 vCPUs (AMD EPYC, Intel Xeon).", "r²SCAN+rVV10 relaxation in VASP, 6 runs (98 atoms): 146 to 539 s each on 16 vCPUs (AMD EPYC, Intel Xeon).", "r²SCAN response to a field in VASP, 4 runs (98 atoms): 684 to 886 s each on 16 vCPUs (AMD EPYC, Intel Xeon).", "r²SCAN+rVV10 force constants in VASP, 4 runs (98 atoms): 355 to 585 s each on 16 vCPUs (AMD EPYC).", "r²SCAN+rVV10 elastic constants in VASP, 6 runs (98 atoms): 386 to 680 s each on 16 vCPUs (AMD EPYC, Intel Xeon).", "HSE06 levels in VASP, 4 runs (98 atoms): 90 to 110 s each on 16 vCPUs (Intel Xeon).", "r²SCAN optical spectrum in VASP, 4 runs (98 atoms): 225 to 741 s each on 16 vCPUs (AMD EPYC, Intel Xeon).", "r²SCAN response to a field in VASP (again, by damped steps, as the Born charges had missed their sum rule) (98 atoms): 955 s on 16 vCPUs (AMD EPYC)."]}